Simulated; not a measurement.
{"material": "amorphous Sb₃₃Ag₁₁S₃₉Te₁₇", "nominal_atomic_percent": {"Ag": 11.0, "S": 39.0, "Sb": 33.0, "Te": 17.0}, "how_its_cells_were_made": "The learned potential PET-MAD-S 1.6 cooled 6 melts of about 100 atoms (starting temperature 1300 to 1600 K) at 14 to 17 K/ps, under 1 GPa and with its pressure corrected to DFT's, to 45% of their starting temperature, and then to 300 K in a few ps. VASP, in r²SCAN+rVV10 without spin, then relaxed each glass's atoms and volume at 0 K. The melts were cooled under a load, which was chosen to bring six trial glasses near their measured densities. So fast a quench leaves more disorder than a real glass has, and the composition may really crystallise or unmix.", "cell": "Number 3 of 6. One cell's values scatter about the glass's.", "atoms_in_the_cell": {"Ag": 11, "S": 39, "Sb": 33, "Te": 17}, "structure": {"method": "A learned potential's quench, last relaxed in r²SCAN+rVV10 by our DFT code.", "cubic_cell_side_angstrom": 14.127, "positions_angstrom": {"Ag": [[12.17, 9.53, 1.26], [13.11, 9.11, 8.41], [2.02, 9.94, 6.47], [9.37, 7.62, 10.43], [4.03, 13.67, 8.76], [11.28, 2.29, 4.32], [4.01, 0.94, 12.99], [6.37, 10.88, 6.0], [1.37, 4.88, 12.6], [10.09, 1.58, 11.05], [9.28, 3.01, 7.48]], "S": [[3.81, 9.29, 2.59], [0.53, 4.38, 0.97], [1.28, 7.07, 11.31], [12.81, 0.94, 8.8], [8.24, 2.55, 5.16], [1.74, 2.29, 9.29], [9.79, 6.7, 7.86], [7.49, 7.59, 2.49], [14.1, 1.9, 3.66], [1.11, 10.72, 4.3], [11.83, 8.59, 10.54], [12.24, 6.87, 1.14], [7.21, 12.27, 13.69], [4.73, 13.47, 11.2], [5.98, 0.81, 7.66], [0.87, 7.61, 7.56], [12.28, 11.69, 2.55], [4.01, 5.79, 3.35], [6.95, 3.89, 2.29], [8.73, 1.35, 13.19], [8.13, 8.9, 5.69], [11.54, 3.46, 6.53], [7.38, 0.33, 2.68], [4.86, 12.56, 4.7], [8.52, 11.12, 3.07], [9.59, 0.75, 8.78], [14.06, 12.77, 13.42], [7.04, 5.71, 5.42], [1.86, 2.33, 12.71], [10.21, 5.88, 4.26], [1.04, 4.5, 5.91], [4.49, 4.35, 7.5], [5.26, 6.5, 0.39], [3.26, 10.09, 10.35], [3.43, 11.22, 13.82], [8.1, 11.92, 7.53], [0.57, 9.33, 0.56], [0.61, 7.4, 3.67], [3.15, 1.62, 5.7]], "Sb": [[6.32, 6.0, 7.75], [9.4, 13.27, 13.67], [7.64, 0.16, 5.16], [7.37, 10.11, 0.89], [13.16, 11.76, 4.88], [9.82, 9.16, 7.48], [0.75, 1.91, 1.08], [2.19, 7.67, 1.72], [6.46, 6.23, 12.4], [2.74, 12.17, 11.65], [12.84, 4.96, 2.66], [9.87, 6.43, 0.57], [5.39, 7.78, 3.93], [12.86, 10.79, 12.09], [2.05, 3.15, 4.1], [12.19, 1.18, 0.32], [12.75, 6.59, 11.69], [11.64, 12.98, 8.44], [1.38, 11.65, 0.99], [11.64, 5.85, 6.31], [0.51, 0.99, 11.09], [10.06, 12.95, 2.6], [5.08, 10.87, 8.99], [2.11, 6.7, 5.49], [5.63, 12.74, 2.29], [9.56, 8.28, 3.75], [2.58, 13.51, 4.55], [6.07, 3.59, 4.56], [5.22, 2.75, 9.26], [1.44, 5.8, 9.21], [7.52, 13.6, 9.16], [4.81, 4.2, 1.16], [0.68, 1.36, 7.3]], "Te": [[9.96, 5.42, 12.07], [1.89, 12.82, 7.32], [9.83, 9.21, 13.81], [4.19, 4.72, 11.51], [5.81, 8.99, 12.43], [10.76, 3.2, 1.73], [4.54, 9.0, 7.0], [14.04, 11.47, 9.56], [3.7, 0.52, 1.64], [7.74, 4.11, 9.43], [5.99, 3.0, 12.82], [12.85, 4.92, 9.43], [12.14, 9.21, 5.75], [12.44, 2.64, 12.03], [10.72, 12.38, 11.13], [7.46, 9.72, 10.37], [10.52, 13.85, 5.27]]}}, "density": {"method": "The volume that VASP's r²SCAN+rVV10 gave after the learned potential's quench.", "known_error": "It was about 4% under the measured density in 32 chalcogenide glasses and films.", "g_per_cm3": 5.08}, "thermal_conductivity": {"method": "Calculated by the harmonic theory of Allen and Feldman, in r²SCAN+rVV10 without spin, by our plane-wave PAW DFT code. That relaxed the cell's atoms again at its volume, to 0.003 eV/Å, and found its force constants by perturbation theory, at 420 eV and Γ. They were interpolated to 4×4×4 wavevectors. The long-ranged forces of the Born charges are left out in this cell, and the levels there are smeared by 0.05 eV. A mode's diffusivity sums its couplings to the others by the heat flux, and we gave that sum's delta function a Gaussian's standard deviation of 0.38 meV, which is four spacings of the lower half of the modes. The modes have Bose–Einstein statistics, and the structure is frozen at every temperature. Anharmonicity, the long free paths of sound waves, any electrons' heat and a film's interfaces are left out.", "known_error": "It usually reads low, and it failed its check on changes. For about 35 chalcogenide glasses and films at room temperature, it gave a median of about 0.75 of the measured value, and 0.6 to 1.15 for eight in ten. Most bulk selenides read about 0.7, as did Ge₂Sb₂Te₅, the best-measured film, while one laboratory's films and two Te-rich glasses mostly read high. It followed the changes among bulk Ge–Ga–Se glasses, but among like tellurides it did worse than assuming none. Other temperatures are unchecked, and many such glasses soften or crystallise below 600 K.", "at_300_k_w_per_m_k": 0.165, "along_x_y_and_z_at_300_k_w_per_m_k": [0.154, 0.156, 0.186], "by_temperature_w_per_m_k": {"100 K": 0.147, "150 K": 0.157, "200 K": 0.161, "250 K": 0.164, "300 K": 0.165, "400 K": 0.166, "500 K": 0.167, "600 K": 0.167}, "notes_on_the_results": {"cautions": ["Its response to a field was very uneven, or off by over 10% by the program's estimate, so it was run again without the field."]}}, "run_times": ["r²SCAN+rVV10 relaxation, perturbation theory with a field and Allen–Feldman sums in our DFT code (100 atoms): 3,051 s on 16 vCPUs (AMD EPYC).", "r²SCAN+rVV10 relaxation, perturbation theory and Allen–Feldman sums in our DFT code (100 atoms): 2,932 s on 16 vCPUs (AMD EPYC)."]}